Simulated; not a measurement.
{"formula": "CuFe2S3", "space_group": "Pnma", "property": "relaxed structure and ground state", "method": {"name": "LDA", "program": "dft", "in_general": "The crystal is relaxed with density functional theory in a plane-wave PAW code, using LDA, the local density approximation, with spin. DFT starts from a learned potential's guess (PET-MAD or PET-OMat) where that lies near the starting structure, and from the starting structure too where the guess goes far. A few collinear magnetic orders are tried wherever a moment survives, and the relaxation keeps the starting symmetry unless such an order lowers it. All this is at 0 K, for perfectly ordered crystals, without zero-point energy, spin–orbit coupling, a Hubbard U or long-range dispersion forces.", "caveats": ["Its PAW files were made for PBE, and in tests two programs' LDA formation energies typically differed by 0.01 eV per atom, and by 0.02 in oxides."]}, "structure": {"cell": {"a": 5.786, "b": 9.476, "c": 6.209}, "sites": [["Cu", "4c", 0.2581, 0.25, 0.0588], ["Fe", "8d", 0.14, 0.0988, 0.5449], ["S", "4c", 0.3681, 0.25, 0.4017], ["S", "8d", 0.1969, 0.5693, 0.3355]], "relaxed_in": "LDA", "starting_structure": "a measured one from the Crystallography Open Database", "before_relaxation": {"space_group": "Pnma", "cell": {"a": 6.22, "b": 11.1, "c": 6.46}, "sites": [["Cu", "4c", 0.1227, 0.25, 0.0836], ["Fe", "8d", 0.1366, 0.0871, 0.5852], ["S", "4c", 0.2577, 0.25, 0.4143], ["S", "8d", 0.233, 0.5846, 0.4116]]}}, "values": {"volume_Å3_per_atom": 14.19, "density_g_per_cm3": 5.3, "formation_energy_eV_per_atom": -0.442, "band_gap_eV": 0.0, "magnetic_order": "none"}, "measured": ["The calculation began from the structure of COD 9001495 (McCammon et al., American Mineralogist 77, 937, 1992)."], "notes_on_the_results": {"notes": ["Relaxed CuFe₂S₃: space group Pnma, 24 atoms in the primitive cell, 14.19 Å³ per atom, 5.30 g/cm³", "Neighbours: Cu has 4 S (3 at 2.22 and 1 at 2.27 Å) and 2 Fe at 2.71 Å [CuS₄, with angles of 100, 101 and 124°]. Fe has 4 S at 2.06 to 2.14 Å, 2 Fe at 2.54 and 2.87 Å and 1 Cu at 2.71 Å [FeS₄, with angles of 96 to 144°]. S1 has 2 Fe at 2.14 Å and 2 Cu at 2.22 and 2.27 Å. S2 has 3 Fe (1 at 2.06, 1 at 2.08 and 1 at 2.10 Å) and 1 Cu at 2.22 Å. The shortest Cu–Cu distance is 3.74 Å.", "DFT ends in this structure from a learned potential's guess, which lay near the starting structure.", "Formation energy: −0.442 eV per atom, from fcc Cu (space group Fm-3m), hcp Fe (space group P6_3/mmc; LDA puts this form 160 meV per atom lower than bcc Fe) and orthorhombic S₈ (space group Fddd).", "Magnetism: no moments. No lower state came from starting with parallel or opposed spins.", "Band gap (LDA): none, so it is a metal. The density of states at the Fermi level, averaged over about 0.1 eV, is 0.66 per eV per atom."]}, "run_times": {"this_calculation": ["LDA single point, 3 runs (24 atoms): from 15 s (100 k-points, light settings) to 30 s (24 k-points, spin-polarised) on 4 vCPUs, summing to 63 s.", "LDA single point, 22 runs: from 8 s to 54 s (both of those: 24 atoms, 100 k-points, spin-polarised, light settings) on 16 vCPUs, summing to 7.9 min.", "LDA relaxation, 10 runs (24 atoms): from 11 s (120 k-points, 3 steps) to 3.1 min (100 k-points, spin-polarised, 15 steps) on 16 vCPUs, summing to 10 min.", "LDA single point with band energies (24 atoms, 150 k-points, bands at 150 k-points): 46 s on 16 vCPUs (Intel Xeon).", "Together these used 5.1 vCPU-hours."]}}